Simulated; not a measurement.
{"formula": "Nb8Co", "space_group": "I4/mmm", "property": "magnetic moments under pressure", "method": {"name": "r²SCAN, from cells of slightly less and more volume with the shape and atoms relaxed, at 0 K", "program": "dft", "known_error": "In our tests of r²SCAN on three strongly magnetic metals, the net moment's fall with pressure was within 12% of the measured one in two of them, but three times too small in YFe₂, and in 29 crystals whose d ln m/d ln V was 1 or more, another meta-GGA found no magnetic order in half, and typically differed by a factor of two in the rest."}, "notes": ["The remaining notes are on the crystal's structure and ground state.", "r²SCAN puts the magnetic metals Cr, Fe and Co too low in energy beside many of their compounds, so one that has been made can seem unstable, most of all where that element is among its competing phases.", "r²SCAN can give a metal moments that are too large, or that the real one lacks, and can choose the wrong order."], "caution": "The crystal's structure or ground state is in some doubt; see the notes after the results.", "structure": {"cell": {"a": 9.696, "c": 3.3}, "sites": [["Nb", "8h", 0.3389, 0.3389, 0], ["Nb", "8i", 0.3291, 0, 0], ["Co", "2a", 0, 0, 0]], "relaxed_in": "r²SCAN", "starting_structure": "a guess, made by putting other elements into a known structure and scaling its cell"}, "values": {"log_moment_slope_with_log_volume": 2.01, "hydrostatic_bulk_modulus_GPa": 177}, "ground_state": {"method": "r²SCAN", "program": "dft", "energy_above_hull_meV_per_atom": 21, "magnetic_order": "antiferromagnetic", "kind_of_order_is_decided_in_this_method": false}, "notes_on_the_results": {"notes": ["With 2% less and more volume (steps of 0.02 in ln V), and the shape and atoms relaxed, in the same magnetic order, the pressure changes by +3.68 and −3.41 GPa, which is a bulk modulus of 177 GPa. Each 1% of volume changes a by 0.32% and c by 0.35%.", "The integral of the spin density's size, which is 0.25 μB per atom, changes by −4.09% when squeezed and by +3.95% when stretched, so d ln m/d ln V is 2.01.", "The remaining notes are on the crystal's structure and ground state.", "The magnetic order is undecided, since the lowest states are too close to rank with confidence.", "In its magnetic order, a distortion strains the crystal by up to 0.3%, which is averaged out in the structure that is given."]}, "run_times": {"this_property": ["r²SCAN relaxation in a fixed cell, 8 runs (18 atoms, 324 k-points, spin-polarised): from 33 s to 58 s (both of those: 3 steps) on 16 vCPUs, summing to 6.1 min."]}}